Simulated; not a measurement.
{"formula": "Cu2CoGa", "space_group": "F-43m", "property": "Bader charges", "method": {"name": "r²SCAN, with Bader's analysis of the density", "program": "our DFT code", "known_error": "In our tests on over 100 crystals, our DFT code's and VASP's mean charges of an element differed by 0.01 e in the median, and by about 0.3 e at most, in perchlorates, where our DFT code's match a calculation with all the electrons."}, "notes": ["Sites are numbered by element in the order of the structure's list, and are given only where an element's atoms differ by 0.05 e or more.", "A Bader charge is not an oxidation state: in a salt it's usually smaller, and in an alloy it also counts how the atoms share the space.", "Our own script averages the atoms' charges, and gives any maximum of the density on a bond between two like atoms of a non-metal or metalloid to those atoms.", "Electrons between the atoms, as in an electride, count as an atom's unless the density has a maximum there.", "The remaining notes are on the crystal's structure and ground state.", "r²SCAN puts the magnetic metals Cr, Fe and Co too low in energy beside many of their compounds, so one that has been made can seem unstable, most of all where that element is among its competing phases.", "r²SCAN can give a metal moments that are too large, or that the real one lacks, and can choose the wrong order."], "values": {"mean_charges_e": {"Cu": -0.1, "Co": -0.01, "Ga": 0.21}, "charges_of_unlike_sites_e": {"Cu1": -0.14, "Cu2": -0.06}, "mean_basin_volumes_Å3": {"Cu": 11.7, "Co": 11.9, "Ga": 12.5}}, "structure": {"cell": {"a": 5.765}, "sites": [["Cu", "4a", 0, 0, 0], ["Cu", "4c", 0.25, 0.25, 0.25], ["Co", "4b", 0.5, 0.5, 0.5], ["Ga", "4d", 0.75, 0.75, 0.75]], "relaxed_in": "r²SCAN", "starting_structure": "a calculated one from the Open Quantum Materials Database"}, "ground_state": {"method": "r²SCAN", "program": "our DFT code", "energy_above_hull_meV_per_atom": 61, "magnetic_order": "antiferromagnetic"}, "run_times": {"this_property": ["Our DFT code, r²SCAN single point with Bader charges (8 atoms, 864 k-points, spin-polarised): 5.0 min on 4 vCPUs (Intel Xeon)."]}}